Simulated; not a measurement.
{"formula": "Ca2FeRhO6", "space_group": "P2_1/c", "property": "orbital make-up of the electronic states", "method": {"name": "r²SCAN+U (U = 2.5 eV on Fe), with Löwdin's projections of the states", "program": "our DFT code", "known_error": "In our tests on eleven compounds of Cr to Ni, VASP's U, which acts on other orbitals than our DFT code's, gave the d states 1 to 9 points more of the valence edge, in one made the lowest empty state another band's, and moved the d states' centre up by up to 0.4 eV and the anion's p down by up to 0.6 in the five where those were compared, while another choice of orbitals often changes a share by 10 to 60% of itself."}, "notes": ["Our DFT code projects the states on free atoms' orbitals, made orthogonal by Löwdin's method, and our own script averages over energy, so counts and shares are approximate.", "A shell's centre is the mean energy of the middle 80% of its filled states, over all its element's atoms, and its marks are the means around their 10% and 90% points. Its count includes its share of the bonds, so a formally empty shell has one too.", "What a shell has below the lowest energy that is counted, as in the 2s bands of N, O and F, is left out, so its count can be short.", "Energies are from the Fermi level, and states are counted down to −12 eV. A shell may have gaps between its marks, so its centre is a mean and needn't be a level. Weight in a distant band can pull a mark far out, and the centre too.", "The U lowers the filled states of the shell that it acts on and raises the empty ones, so these figures depend on its size.", "Densities of states are of both spins, and are converged to about 5%, except beside narrow peaks and in dips. Those at the Fermi level are averaged over about 0.1 eV, so beside a steep edge they take in its tail.", "The rest of the states lies in shells that aren't named, such as most elements' outer s, or in no orbital, as between the atoms. Most metals' empty p shells aren't projected on, so their neighbours' counts and shares take in part of that weight.", "The empty d shell of Ca is projected on for the shares, and not for the counts.", "The d shell of Ca is wide enough to take in part of the neighbours' states, so its weight at the Fermi level can be too high.", "The remaining notes are on the crystal's structure and ground state.", "r²SCAN+U can choose the wrong magnetic order, or give one to a crystal that really has none."], "caution": "The crystal's structure or ground state is in some doubt; see the notes after the results.", "structure": {"cell": {"a": 5.355, "b": 5.476, "c": 9.363, "beta": 125.03}, "sites": [["Ca", "4e", 0.2592, 0.0536, 0.7483], ["Fe", "2a", 0, 0, 0], ["Rh", "2d", 0.5, 0, 0.5], ["O", "4e", 0.164, 0.023, 0.2496], ["O", "4e", 0.2463, 0.7032, 0.0455], ["O", "4e", 0.3504, 0.2096, 0.0438]], "relaxed_in": "r²SCAN+U (U = 2.5 eV on Fe)", "starting_structure": "a calculated one from the Alexandria database"}, "values": {"filled_shells": {"Fe 3d": {"electrons_per_atom": 5.7, "centre_eV": -6.04, "lower_mark_eV": -7.5, "upper_mark_eV": -2.1}, "Rh 4d": {"electrons_per_atom": 6.7, "centre_eV": -4.22, "lower_mark_eV": -6.5, "upper_mark_eV": -0.5}, "O 2p": {"electrons_per_atom": 5.1, "centre_eV": -3.03, "lower_mark_eV": -6.0, "upper_mark_eV": -1.1}}, "states_at_the_fermi_level_per_eV_per_atom": 0.21, "mean_states_per_eV_per_atom_in_ranges_from_the_fermi_level": {"−1.5 to 0 eV": 0.52, "−0.3 to 0 eV": 0.33, "0 to 0.3 eV": 0.28, "0 to 1.5 eV": 0.13}, "shares_at_the_fermi_level_percent": {"O 2p": 47, "Rh 4d": 45, "Fe 3d": 3, "Ca 3d": 2, "the rest": 3}, "states_at_the_fermi_level_per_eV_per_atom_of_its_element": {"Ca 3d": 0.024, "Fe 3d": 0.057, "Rh 4d": 0.93, "O 2p": 0.16}}, "ground_state": {"method": "r²SCAN+U", "program": "our DFT code", "energy_above_hull_meV_per_atom": 7, "magnetic_order": "antiferromagnetic"}, "notes_on_the_results": {"notes": ["Within 1.5 eV of the Fermi level the density of states, per eV and atom and averaged over about 0.1 eV, is highest (0.98) at the lower end of that range. Within 1.5 eV of the Fermi level it is lowest (0.000) at +1.20 eV.", "The remaining notes are on the crystal's structure and ground state.", "Learned potentials relaxed some other structures of this formula and put them higher, and DFT didn't calculate them, so one may still be lower.", "In its magnetic order, a distortion shifts atoms by up to 0.03 Å, which is averaged out in the structure that is given.", "The electrons with a U may settle in several states, and this is the lowest that a search found in this cell.", "The crystal comes out as a metal with its U, which suits insulators: a U favours moments, and an order of charges or orbitals that would open a gap can be missed.", "The ground state leaves out spin–orbit coupling, which is strong on Rh, and can change or remove the moments, and with them the order and any gap."]}, "run_times": {"this_property": ["Our DFT code, r²SCAN+U single point with density of states, 2 runs (40 atoms, 112 k-points, 768-point k-mesh for the density of states, spin-polarised): 17 min each on 16 vCPUs (AMD EPYC).", "Of these, the runs added for the analysis of the shells (methods run: r²SCAN+U) used 4.5 vCPU-hours.", "Of these, the runs added for the analysis of the Fermi level (methods run: r²SCAN+U) used 4.6 vCPU-hours.", "A calculation may also rest on runs that weren't added for it."]}}